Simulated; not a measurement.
{"formula": "AlN", "space_group": "R3m", "property": "Seebeck coefficient against doping and temperature", "of": {"carriers": "holes"}, "method": {"name": "Boltzmann equation at a constant relaxation time, on r²SCAN's bands with spin–orbit coupling", "program": "The DFT code and BoltzTraP2 26.3.1", "known_error": "In our only tests with gaps over 1 eV in r²SCAN, on three oxides and TiCoSb, whose gaps reach 2.2 eV, it fell short of all 14 measured coefficients, typically by a third. Our checks add no k-points between the lines that a note describes, so a value can occasionally be off by several times what they show, above all where many bands cross near an edge, as in a supercell."}, "notes": ["Each mass is that of one parabolic band with as many holes and the same conductivity or Seebeck coefficient.", "The values without an axis are for grains of all orientations side by side.", "While one sign of carrier conducts, the coefficient depends on how the relaxation time changes with energy, and not on its length. The second set of values has scattering in proportion to the density of states, which in doped crystals missed measurements by more, nearly always falling short, and sometimes had the wrong sign.", "Doping only moves the Fermi level in the static crystal's bands, which is crude at 10²¹ per cm³. Phonon drag and polarons are left out, and whether the crystal can be so doped or so heated isn't calculated.", "The remaining notes are on the crystal's structure and ground state.", "The gap in r²SCAN is typically 20 to 30% too narrow, by our tests."], "caution": "Some of these results are doubtful; see the notes after them.", "structure": {"cell": {"a": 3.096, "c": 37.681}, "sites": [["Al", "3a", 0, 0, 0], ["Al", "3a", 0, 0, 0.1332], ["Al", "3a", 0, 0, 0.2664], ["Al", "3a", 0, 0, 0.5329], ["Al", "3a", 0, 0, 0.733], ["N", "3a", 0, 0, 0.0828], ["N", "3a", 0, 0, 0.216], ["N", "3a", 0, 0, 0.4828], ["N", "3a", 0, 0, 0.6829], ["N", "3a", 0, 0, 0.9496]], "relaxed_in": "r²SCAN", "starting_structure": "a calculated one from the Open Quantum Materials Database"}, "values": {"net_doping_per_cm3": [1e+18, 1e+19, 1e+20, 1e+21], "seebeck_coefficient_microvolt_per_K": {"300 K": [630, 434, 251, 123], "600 K": [769, 571, 376, 199], "900 K": [837, 638, 441, 252]}, "seebeck_coefficient_with_scattering_by_density_of_states_microvolt_per_K": {"300 K": [532, 335, 149, 54], "600 K": [666, 468, 275, 122], "900 K": [747, 549, 354, 179]}, "seebeck_coefficient_by_axis_microvolt_per_K": {"a": {"300 K": [708, 511, 323, 156], "600 K": [818, 620, 422, 229], "900 K": [null, null, null, null]}, "c": {"300 K": [598, 401, 215, 88], "600 K": [722, 524, 329, 156], "900 K": [790, 592, 395, 209]}}, "conductivity_over_relaxation_time_1e18_per_ohm_m_s": {"300 K": [0.016, 0.16, 1.5, 11], "600 K": [0.012, 0.12, 1.1, 10], "900 K": [0.01, 0.1, 1.0, null]}, "conductivity_over_relaxation_time_by_axis_1e18_per_ohm_m_s": {"a": {"300 K": [0.007, 0.07, 0.72, 8.6], "600 K": [0.0086, 0.086, 0.87, 9.2], "900 K": [null, null, null, null]}, "c": {"300 K": [0.034, 0.33, 2.9, 16], "600 K": [0.018, 0.18, 1.7, 13], "900 K": [0.013, 0.13, 1.2, 11]}}, "fermi_level_below_the_valence_band_top_eV": {"300 K": [-0.12, -0.06, 0.0, 0.09], "600 K": [-0.32, -0.2, -0.08, 0.06], "900 K": [-0.54, -0.36, -0.18, 0.01]}, "conductivity_mass_in_electron_masses": {"300 K": [1.8, 1.8, 1.9, 2.5], "600 K": [2.4, 2.4, 2.5, 2.7], "900 K": [2.7, 2.7, 2.7, null]}, "seebeck_mass_in_electron_masses": {"300 K": [2.9, 2.9, 3.2, 4.7], "600 K": [4.2, 4.2, 4.3, 4.7], "900 K": [4.8, 4.8, 4.8, 5.0]}, "highest_power_factor_over_relaxation_time_1e10_W_per_m_K2_s": {"300 K": 17, "600 K": 41, "900 K": null}, "doping_at_that_power_factor_per_cm3": {"300 K": 1e+21, "600 K": 1e+21, "900 K": null}, "seebeck_coefficient_at_that_power_factor_microvolt_per_K": {"300 K": 123, "600 K": 199, "900 K": null}, "gap_of_these_bands_eV": 4.47}, "ground_state": {"method": "r²SCAN", "program": "dft", "energy_above_hull_meV_per_atom": 16, "magnetic_order": "none"}, "notes_on_the_results": {"notes": ["The bands have a gap of 4.47 eV, against a gap of 4.47 eV without spin–orbit coupling.", "The sums count the calculated bands' states within 1.2 eV of the band edges, with BoltzTraP2's limit on the Fermi function's argument (fd._FD_XMAX) set to 60. For the second set, our script finds the mean squared velocity at each energy in bins of 0.005 meV, on up to eight randomly shifted k-meshes.", "BoltzTraP2 interpolated the bands from 1,575 k-points that symmetry leaves distinct, and misses further points near the edges by about 1 meV. The crystal's lattice planes lie up to 12.6 Å apart, so each k-point near a band edge was put on a line of 16 across the zone, at right angles to those planes. As a check, the sums were repeated with lines of half as many, and with a Fourier series that is smoother from one line to the next, each time with other random shifts. That changes the given tables of Seebeck coefficients and conductivities by 5% or less, with a coefficient's size taken as at least 86 μV/K and at most 500. Any that it changes by over 5%, or doesn't give, is null, as is an axis's coefficient wherever its conductivity is. So is any mass or power factor that rests on one, or itself changes by over 10%, or whose best doping isn't settled.", "The highest power factor is sought among the dopings of 10¹⁷ to 10²¹ per cm³ that give the coefficient the carriers' own sign, and leave the Fermi level within 0.5 eV of the gap. At 300 and 600 K it is still rising at one of those limits.", "The remaining notes are on the crystal's structure and ground state.", "The crystal lies 16 meV per atom above another structure of this formula, a measured one (COD 9008860) in space group P6_3mc."]}, "run_times": {"this_property": ["r²SCAN+SOC single point with band energies, 3 runs (10 atoms, 121 k-points): from 5 s (bands at 68 k-points) to 10 s (bands at 116 k-points) on 16 vCPUs (AMD EPYC), summing to 21 s.", "r²SCAN+SOC single point with band energies, 6 runs (10 atoms, 121 k-points): from 46 s to 2.9 min (both of those: bands at 232 k-points) on 4 vCPUs (Intel Xeon), summing to 7.4 min.", "BoltzTraP2, band interpolation and Boltzmann transport, 3 runs (10 atoms, 28 bands): from 69 s (799 irreducible k-points) to 2.1 min (1,575 irreducible k-points) on 4 vCPUs (AMD EPYC), summing to 5.3 min.", "Together these used 56 vCPU-minutes."]}}